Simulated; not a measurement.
{"film": "amorphous In–Zn oxide (In:Zn = 1:2)", "defect": "one H in an oxygen vacancy", "method": "Plane-wave PAW DFT in VASP 6.6.1, with the potentials In_d, Ga_d_GW, Zn, O and H, at 450 eV, in a periodic amorphous cell of about 72 metal atoms, made self-consistent at the one k-point (¼, ¼, ¼). Each run begins with a rough one in PBEsol, which in a charged cell gives a BRMIX warning, as it starts from neutral atoms. Every run is a single point at a structure that r²SCAN relaxed in our DFT code, in a cell that a learned potential had quenched. A defect's structure is a minimum from a search about one site. It needn't be the lowest there, nor its charge the stable one. The cell has one defect for about 100 O, and a uniform background cancels any charge. Its O are matched to the perfect film's by the least movement, which also names any vacant site, and a distance from the defect is from the nearest of that site and its H. r²SCAN and LAK are meta-GGAs, and HSE06 is a screened hybrid. A shift is a core electron's binding energy, as XPS sees it, less its element's mean in the perfect cell. An initial-state shift has no hole, and is that of the depth of r²SCAN's 1s level, for the metals too. A shift with the hole comes from the cost in total energy of taking an electron from one atom's O 1s, In 3d, Ga 2p or Zn 2p shell and out of the cell, while the valence electrons relax, without spin, and the atoms and the other core electrons are held. That cost less the 1s level's depth is set against its mean over eight O, or two atoms of that metal, drawn at random from the perfect cell, and the difference is added to the initial-state shift. A defect's cell is aligned with the perfect one on the levels of the half of the atoms that lie furthest from the defect. The atoms described are any hydroxyl's O, the nearest metal to any H on metal and, where electrons are trapped, the nearby metal or pair of metals whose spheres gain most s electrons in r²SCAN. Beside an H, those must also match the metals that hold the electrons in our DFT code. If that leaves no O or no metal, the most changed one is added, which is that within 4 Å whose 1s level the defect moves most, up or down. In, Ga and Zn count as bonded to O within 2.65, 2.35 and 2.5 Å, and to H within 2.45, 2.2 and 2.25, and H to O within 1.3.", "film's_making": "The film is modelled by 7 cubic, periodic and stoichiometric cells of 156 atoms, with no surface and no hydrogen of their own. A learned potential cooled each from a melt, at 10 K/ps from 1,900 to 700 K, at no pressure. 1 more of this film's cells was dropped for beginning to crystallise. r²SCAN relaxed the cells to zero pressure, though a cube keeps a shear stress of about 1 GPa, and aged them: it put a vacancy (neutral, and +2) or a proton at each O, or a hydride beside each metal atom, relaxed, undid that and relaxed again, and kept any form that was over 0.04 eV lower with no O–O or metal–metal bond. A wider search can still find lower ones. A sputtered or ALD film isn't made so, and its structure may differ.", "known_errors": "An initial-state shift can have the wrong sign beside a defect: in our first 450 or so defects, r²SCAN's hole added 0.4 to 1.0 eV at a hydroxyl, and took 0.3 to 1.0 eV from a metal with trapped electrons, 0.2 ± 0.1 from a hydride's metal and 0.1 ± 0.2 from an O beside a vacancy. Beside a charged defect that was alone, with no free carriers, the shifts would be roughly 0.2 eV higher for each positive charge and lower for each negative one, which can be 100% of them, and that isn't added. The few drawn atoms leave the zero of the shifts with a hole unsure by about 0.04 eV, or 8% of a shift of 0.5 eV. In five defects' cells, a cutoff of 600 eV or four k-points moved r²SCAN's shifts by at most 0.01 eV, or 2% of their mean size. Between gases, such shifts were within about 5% of those of PySCF with all electrons, though each metal had only two or three gases. No larger cell was tried, and no second code has repeated a film.", "lab_check": "Against hydroxyls' measured O 1s shifts in eight crystalline hydroxides and oxyhydroxides, r²SCAN's were 14% (0.16 eV) off on average, mostly too small, which passes our bar of 25%. LAK's and HSE06's were 12% off. In amorphous InGaZnO₄, ZnGa₂O₄ and ZnAl₂O₄, seven separations of O 1s from a metal's line, less the same in that metal's own oxide, were 92% (0.23 eV) off in r²SCAN, which misses that bar, though the sources themselves scatter by 0.1 to 0.3 eV. The shifts of metal–metal bonds in GaSe and InSe had the right sign and were 33% too small, but are too few for a test. No shift at a vacancy or a hydride was checked.", "series": "XPS shifts: single H atoms in oxygen vacancies in amorphous In–Zn oxide (In:Zn = 1:2)", "cell": {"name": "cell 4, site 102", "atoms_with_no_defect": "In24 Zn48 O84", "side_Å": 12.48, "film's_density_g/cm³": 6.17}, "charge": "+1", "hydrogen_is": "H on metal", "metals_about_the_vacant_site_in_the_perfect_film": "Zn5", "atoms_within_4_Å_of_the_defect_or_described_below,_by_their_numbers_in_this_cell,_xyz_in_Å": "the vacant site: 0.22 0.49 0.05; H 155: 0.00 0.00 0.00; Zn 40: 0.75 -1.32 0.68; Zn 53: -1.58 0.02 -0.52; Zn 26: 2.22 0.98 0.37; O 132: 1.65 1.20 -1.58; O 152: 1.41 0.26 2.05; Zn 58: -0.48 0.46 2.38; Zn 31: 0.28 2.48 -1.44; O 134: -1.11 -0.19 -2.46; O 87: -2.38 1.63 0.21; O 124: -1.07 -1.35 2.37; O 109: -2.39 -1.76 -0.42; O 128: 0.50 3.59 0.18; O 147: 0.08 -3.13 0.27; O 136: 2.48 -1.99 0.21; In 5: 0.93 -0.41 -3.04; O 79: -1.04 2.22 2.74; In 16: -1.39 3.46 1.09; Zn 39: -1.65 -3.15 1.00; O 148: 3.09 2.31 1.59; O 106: -1.27 2.87 -2.40; O 100: 4.08 0.50 -0.34; In 10: -1.92 -2.24 -2.56; O 139: 0.33 -2.50 -3.05", "atoms": [{"line": "O 1s of atom 100", "is": "the most changed O within 4 Å", "neighbours_(and_how_many_O_each_metal_has)": "Zn at 1.87 Å (4 O), Zn at 2.05 Å (4 O), In at 2.12 Å (6 O), In at 2.13 Å (6 O)", "from_the_defect_Å": 3.88, "in_the_perfect_film": "Zn at 1.87 Å (4 O), Zn at 1.99 Å (4 O), In at 2.15 Å (6 O), In at 2.17 Å (6 O)", "moved_from_there_Å": 0.22, "initial-state_shift_in_r²SCAN_eV": -0.11, "of_which_the_change_from_the_perfect_film_eV": -0.35, "shift_with_the_hole_eV": {"r²SCAN": 0.07, "LAK": 0.03, "HSE06": 0.05}}, {"line": "Zn 2p of atom 40", "is": "the nearest metal to an H on metal", "neighbours": "O at 1.92, 1.97, 2.20 and 2.48 Å; H at 1.66 Å; nearest metal Zn at 2.75 Å", "from_the_defect_Å": 1.66, "in_the_perfect_film": "O at 1.91, 1.91 and 1.93 Å; nearest metal Zn at 2.77 Å", "moved_from_there_Å": 0.41, "initial-state_shift_in_r²SCAN_eV": 0.56, "of_which_the_change_from_the_perfect_film_eV": -0.2, "shift_with_the_hole_eV": {"r²SCAN": 0.26, "LAK": 0.26, "HSE06": 0.25}}], "other_atoms_within_4_Å": {"columns": "the atom (and its neighbours), its distance from the defect in Å, its initial-state shift in r²SCAN, and the change in that from the perfect film, in eV", "rows": ["Zn 53 (3 O and 1 H, was 4 O) 1.67 0.57 0.29", "Zn 26 (4 O) 2.09 0.26 -0.07", "O 132 (In2Zn2) 2.29 0.22 0.34", "O 152 (InZn3) 2.34 -0.23 -0.03", "Zn 58 (3 O, was 4 O) 2.43 0.66 0.41", "Zn 31 (3 O, was 4 O) 2.49 0.71 0.59", "O 134 (In3Zn) 2.70 0.17 -0.07", "O 87 (In2Zn2) 2.85 0.24 0.16", "O 124 (Zn5, was Zn4) 2.93 -0.12 0.04", "O 109 (In2Zn2) 3.00 -0.06 -0.17", "O 128 (InZn3) 3.12 0.36 0.07", "O 147 (InZn3) 3.14 -0.37 -0.29", "O 136 (InZn3) 3.19 -0.65 -0.18", "In 5 (5 O) 3.20 -0.01 -0.03", "O 79 (In2Zn2) 3.43 0.21 0.08", "In 16 (5 O) 3.53 0.22 -0.01", "Zn 39 (5 O) 3.70 -0.11 -0.09", "O 148 (In2Zn2) 3.72 -0.47 -0.13", "O 106 (InZn2) 3.73 -0.31 0.21", "In 10 (6 O) 3.91 -0.24 -0.05", "O 139 (In2Zn2) 3.96 -0.09 -0.06"]}, "initial-state_shifts_in_r²SCAN_of_the_cell's_83_O": {"mean_change_from_the_perfect_film_of_the_14_within_4_Å_eV": -0.03, "greatest_eV": {"here": 0.58, "at_the_same_sites_in_the_perfect_film": 0.53}, "number_over_+0.8_eV": {"here": 0, "at_the_same_sites_in_the_perfect_film": 0}}, "rough_addition_to_the_shifts_beside_the_defect_if_it_were_alone,_with_no_background_or_free_carriers,_as_a_point_charge_in_the_film's_calculated_static_permittivity_eV": 0.19, "mean_seconds_for_one_hole_on_16_vCPUs,_with_the_last_two_starting_from_r²SCAN's_orbitals": {"the start in PBEsol": 530, "r²SCAN": 444, "LAK": 556, "HSE06": 2076}, "run_times": ["r²SCAN ground state, with core levels and field gradients, in VASP, 2 runs (156 atoms): 599 to 675 s each on 16 vCPUs (AMD EPYC, Intel Xeon).", "single points with a core hole in r²SCAN, then LAK, then HSE06, in VASP, 2 runs (156 atoms): 3,349 to 3,867 s each on 16 vCPUs (AMD EPYC).", "LAK ground state, with core levels and field gradients, in VASP (156 atoms): 661 s on 16 vCPUs (Intel Xeon).", "HSE06 ground state, with core levels and field gradients, in VASP (156 atoms): 2,700 s on 16 vCPUs (AMD EPYC)."]}